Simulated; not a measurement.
{"subject": "Diffusion of one Hf adatom on bare monoclinic ZrO₂(-111)", "series": ["Adatoms on bare monoclinic ZrO₂(-111), in which the adatom changes", "Hf adatoms on bare faces of compounds and semiconductors, in which the substrate changes"], "substrate": "The cell has Zr₃₆O₇₂ and one adatom, in 11.97 × 12.18 Å at 114°, and is 24.3 Å high. The slab was cut from the bulk crystal, with 3 trilayers, of which the lowest is held. Its back is bare. Its lattice constants are r²SCAN+rVV10's. The clean slab was relaxed in each semilocal method, also from one random shake, which found nothing lower by over 0.02 eV.", "method": {"r²SCAN+rVV10": "Plane-wave PAW in the DFT code, with a cutoff of 570 eV (the middle of a smooth one), 2 × 2 k-points centred on Γ, Gaussian smearing of 0.01 eV extrapolated to zero, and a dipole correction. Spin is collinear, with a free moment. Each site and saddle is converged to 0.03 eV/Å on DFT's own forces, and each saddle's DFT curvature along its path is negative or nearly zero, unless a doubt says otherwise. Forces had an SCF tolerance of 1e-6 eV an atom, which is looser than the default. Each energy had the default, and the program's search for lower electronic states.", "rev-vdW-DF2": "Converged in the same way in the same cell, with a cutoff of 510 eV. r²SCAN+rVV10's points didn't give its barriers, so it had a search of its own, from those paths.", "PBEsol": "Converged in the same way in the same cell, with a cutoff of 510 eV. r²SCAN+rVV10's points didn't give its barriers, so it had a search of its own, from those paths.", "HSE06+D3(BJ)": "Single points on r²SCAN+rVV10's structures, at 510 eV, with the search for lower electronic states. D3 has its published weights, under which its coefficients can jump along a path, so the barriers are HSE06's without it. Only each route's highest saddle was repeated.", "search": "The learned potential PET-MAD-S v1.6.0, corrected to this case's 273 r²SCAN+rVV10 points, proposed the structures. From 30 unlike places it found 18 sites and traced 36 paths between sites. Exchange with the surface's atoms isn't covered. Every energy here is DFT's, but which sites a saddle joins, and the stability of each point in other directions, rest on that corrected potential. Routes that stop at a minimum beneath the surface weren't sought.", "left_out": "The energies have no zero-point or thermal part, and no spin–orbit coupling. The cell is neutral, and the surface has no defects but those named."}, "known_errors": ["Against 87 measured barriers on flat faces, mostly of metals, r²SCAN+rVV10's median error is 26% (0.08 eV), more often too high than too low, which misses our mark of 20%. Between cases that share an adatom or a substrate and differ by over 0.1 eV, it has the right order in 169 of 186 pairs, with a mean error of 47% of the mean difference. The measurements have errors too, and those of different laboratories sometimes differ severalfold. Only 9 of them aren't on metals (Ge(001), Si(001), TiO2(110), graphene), and there the median error is 31% (0.09 eV), or 26% in PBEsol.", "Against 26 measured adsorption energies of metal atoms, nearly all on metals, r²SCAN+rVV10's median error is 26% (0.53 eV; always guessing the measured median gives 15%), and it binds too strongly in 21. That misses our mark of 10%.", "A harder search from other starts, begun on another potential, was made for 19 random cases of this sort (4 slower ones, on the less symmetric faces above all, had not ended, and may do worse). It changed 1 of 18 barriers by over 0.03 eV (+0.12 eV), and 3 more had a value in only one of the searches. Rearranged structures are only met by chance, and it met one over 0.1 eV below the usual search's lowest in 4 of those cases. In one its lowest site was 0.1 eV (3%) lower.", "Thicker or wider slabs of this sort weren't tried with an adatom."], "meanings": "An adsorption energy is from the clean slab and the free atom, and is negative where the atom binds. A barrier for hopping is the highest saddle on the lowest route that was found from the adatom's lowest site to a copy of it, less that site's energy. A structure counts as rearranged, and not as a site, if an atom of the slab has left its place, or if the adatom lies over 2 Å below where it would touch the slab from above (by covalent radii).", "doubts": ["Some of these results are doubtful; see the notes after them."], "energies_eV": {"barrier for hopping, in the easiest direction": {"r²SCAN+rVV10": 1.307, "HSE06": 1.173}, "barrier for hopping, in any other direction": {"r²SCAN+rVV10": 1.554, "rev-vdW-DF2": 1.413, "HSE06": 1.557}, "adsorption energy": {"r²SCAN+rVV10": -4.204, "rev-vdW-DF2": -4.05, "HSE06+D3(BJ)": -4.094}}, "not_found": ["rev-vdW-DF2 has no barrier for hopping in the easiest direction, as its search was stopped before it had converged both the site and the saddle.", "PBEsol has no barrier for hopping in the easiest direction, as its search ended with no route whose site and highest saddle it had both matched to converged ones."], "agreement_between_methods": ["The barrier for hopping spans 0.134 eV among these 2 methods, or 11% of their mean size.", "The adsorption energy spans 0.154 eV among these 3 methods, or 4% of their mean size.", "They agree on the sign of each energy that more than one of them gives."], "routes_in_r²SCAN+rVV10": {"barrier for hopping, in the easiest direction": "On the corrected potential the route has 8 moves, of 2.9, 0.4, 0.5, 0.5, 1.5, 1.7, 0.8 and 0.8 Å, and advances by (-6.3, -3.7) Å.", "barrier for hopping, in any other direction": "On the corrected potential the route has 10 moves, of 0.8, 0.8, 3.8, 1.5, 0.5, 0.5, 1.5, 1.7, 0.8 and 0.8 Å, and advances by (-0.7, -7.4) Å."}, "sites_and_saddles_in_r²SCAN+rVV10": {"lowest site": {"nearest_neighbours_A": "1 O at 1.98, 1 O at 2.02, 1 O at 2.36, 1 Zr at 2.85, 1 Zr at 2.93", "height_over_the_clean_slab's_outermost_atom_A": 0.64, "most_displaced_atom_of_the_slab": "O, by 1.34 Å, with its neighbours 1 Hf at 1.98, 1 Zr at 2.23, 1 Zr at 2.24 Å", "adatom's_Bader_charge_e": 1.13, "adatom's_Hirshfeld_moment_muB": 0.28, "highest_filled_and_lowest_empty_level_at_the_sampled_k_points_from_the_vacuum_eV": {"r²SCAN+rVV10": [-3.57, -2.91], "HSE06+D3(BJ)": [-3.59, -2.69]}, "atoms_around_the_adatom_A": "Hf 0.00 0.00 0.00; O -1.45 1.30 -0.34; O 1.44 1.29 -0.59; O 1.45 -1.22 -1.42; Zr -0.67 -2.13 -1.77; Zr -0.04 2.42 -1.65; Zr 2.66 0.43 -2.13; Zr -2.97 0.69 -1.87; O 1.00 1.43 -3.14; O -2.62 -1.35 -2.47; O -1.81 2.24 -2.80; O 0.67 -3.70 -1.66; O -1.89 -3.58 -1.02"}, "saddle of the hop in the easiest direction": {"energy_over_the_lowest_site_eV": 1.307, "nearest_neighbours_A": "1 O at 1.88, 1 O at 3.05, 1 Zr at 3.18", "height_over_the_clean_slab's_outermost_atom_A": 1.29, "most_displaced_atom_of_the_slab": "O, by 1.45 Å, with its neighbours 1 Hf at 1.88, 1 Zr at 2.22 Å", "adatom's_Bader_charge_e": 0.57, "adatom's_Hirshfeld_moment_muB": -0.12, "highest_filled_and_lowest_empty_level_at_the_sampled_k_points_from_the_vacuum_eV": {"r²SCAN+rVV10": [-3.59, -2.75], "HSE06+D3(BJ)": [-3.61, -2.43]}, "adatom's_rough_share_of_the_motion_along_the_path": 0.76, "atoms_around_the_adatom_A": "Hf 0.00 0.00 0.00; O -0.48 1.48 -1.04; O 2.47 1.25 -1.28; Zr 0.58 -1.98 -2.41; Zr -1.99 0.78 -2.57; Zr 1.15 2.42 -2.21; O -1.40 -1.21 -3.14; O 2.56 -1.21 -2.50; O -0.68 -3.44 -1.71; O -0.68 2.27 -3.45"}, "saddle of the hop in another direction": {"energy_over_the_lowest_site_eV": 1.554, "nearest_neighbours_A": "1 O at 1.90, 1 O at 3.01, 1 Zr at 3.03, 1 Zr at 3.04", "height_over_the_clean_slab's_outermost_atom_A": 1.08, "most_displaced_atom_of_the_slab": "O, by 0.25 Å", "adatom's_Bader_charge_e": 0.56, "adatom's_Hirshfeld_moment_muB": 0.17, "highest_filled_and_lowest_empty_level_at_the_sampled_k_points_from_the_vacuum_eV": {"r²SCAN+rVV10": [-3.8, -2.6], "HSE06+D3(BJ)": [-3.9, -2.29]}, "adatom's_rough_share_of_the_motion_along_the_path": 0.74, "atoms_around_the_adatom_A": "Hf 0.00 0.00 0.00; O -0.21 -0.62 -1.78; O 0.45 1.77 -2.39; Zr -1.60 1.37 -2.18; Zr 1.79 0.00 -2.47; O -2.71 -0.37 -1.60; O -0.12 -3.16 -1.07; Zr -1.69 -2.33 -1.99; O 3.66 -0.44 -1.67; O 2.06 -2.02 -3.00"}, "other site 1": {"energy_over_the_lowest_site_eV": 0.217, "nearest_neighbours_A": "1 O at 2.02, 1 O at 2.04, 1 O at 2.51, 1 Zr at 2.87, 1 Zr at 3.03, 1 Zr at 3.11", "height_over_the_clean_slab's_outermost_atom_A": 0.79, "most_displaced_atom_of_the_slab": "O, by 1.32 Å, with its neighbours 1 Hf at 2.02, 1 Zr at 2.03 Å", "adatom's_Bader_charge_e": 0.95, "adatom's_Hirshfeld_moment_muB": 0.21, "highest_filled_and_lowest_empty_level_at_the_sampled_k_points_from_the_vacuum_eV": {"r²SCAN+rVV10": [-3.62, -2.62]}, "atoms_around_the_adatom_A": "Hf 0.00 0.00 0.00; O -0.22 -1.87 -0.73; O 0.04 1.91 -0.70; O -0.09 -0.13 -2.50; Zr -2.04 -0.67 -1.90; Zr 1.36 1.37 -2.33; Zr 1.25 -1.89 -2.13; O -2.68 1.40 -1.32; O 3.19 1.40 -1.26; Zr -1.43 3.16 -1.73; O 2.51 -0.41 -2.99; O -3.01 -2.45 -1.37; O -0.38 2.56 -3.28"}}, "in_the_other_searches": {"rev-vdW-DF2": {"lowest site": {"nearest_neighbours_A": "1 O at 2.01, 1 O at 2.04, 1 O at 2.52, 1 Zr at 2.89, 1 Zr at 3.04, 1 Zr at 3.13", "size_of_the_adatom's_moment_muB": 0.0}}}, "clean_surface": {"band_edges_on_a_Γ_centred_2x2_mesh_from_the_vacuum_eV": {"r²SCAN+rVV10": [-6.85, -2.73], "HSE06+D3(BJ)": [-7.54, -2.34]}, "the_same_at_the_k_points_of_the_adatom's_runs,_which_can_miss_the_edges": {"r²SCAN+rVV10": [-6.85, -2.73], "HSE06+D3(BJ)": [-7.54, -2.34]}}, "free_atom": {"moment_muB": {"r²SCAN+rVV10": 2.0, "rev-vdW-DF2": 2.0, "PBEsol": 2.0, "HSE06+D3(BJ)": 2.0}}, "notes_on_the_results": {"doubts": ["The search in rev-vdW-DF2 ended with a site or path that DFT hadn't converged and that might change a barrier.", "rev-vdW-DF2 converged on a lower minimum than the one given, which the search's last paths don't include, so it may have missed a lower site.", "The search met a structure in which the atom has gone beneath the surface, or displaced or reacted with its atoms, and which is 0.26 eV lower in rev-vdW-DF2. So any barriers are those of a metastable adatom, and the barrier to that structure, which wasn't calculated, may be lower.", "In rev-vdW-DF2 a path between sites that is lower than the hop leads down into a rearranged structure, on the corrected potential. It wasn't counted as a hop, so the atom may well sink or react before it hops, and no rates are given.", "For the lowest site and saddle of the hop in another direction, the program warned in r²SCAN+rVV10 of cancelled moments.", "In HSE06+D3(BJ) the spin differs between a site and its saddle. The barrier assumes that it changes freely, and a crossing of the two states elsewhere on the path could lie higher."]}, "run_times": ["r²SCAN+rVV10 relaxation of a clean slab (108 atoms): 218 s on 16 vCPUs (AMD EPYC).", "search for sites and paths on the learned potential PET-MAD-S v1.6.0 (109 atoms): 2,620 s on 16 vCPUs (AMD EPYC).", "r²SCAN+rVV10 single points that steer the search in the DFT code, 26 runs (109 atoms): 462 to 2,671 s each on 16 vCPUs (AMD EPYC, AMD EPYC 9755, Intel Xeon).", "search for sites and paths on the learned potential PET-MAD-S v1.6.0, corrected to the DFT points so far, 14 runs (109 atoms): 5,567 to 17,596 s each on 16 vCPUs (AMD EPYC, Intel Xeon).", "r²SCAN+rVV10 points that settle a minimum, and its search for lower states, in the DFT code, 2 runs (109 atoms): 1,348 to 2,525 s each on 16 vCPUs (Intel Xeon).", "r²SCAN+rVV10 points that settle a saddle, and its search for lower states, in the DFT code, 4 runs (109 atoms): 692 to 1,923 s each on 16 vCPUs (AMD EPYC, Intel Xeon).", "r²SCAN+rVV10 single points that steer the search in the DFT code, 21 runs (109 atoms): 21 to 38 s each on one H100.", "r²SCAN+rVV10 points that settle a saddle, and its search for lower states, in the DFT code, 13 runs (109 atoms): 79 to 223 s each on one H100.", "r²SCAN+rVV10 points that settle a minimum, and its search for lower states, in the DFT code, 6 runs (109 atoms): 87 to 213 s each on one H100.", "r²SCAN+rVV10 single point of a clean slab, with the search for lower states, in the DFT code (108 atoms): 150 s on 16 vCPUs (AMD EPYC).", "r²SCAN+rVV10 states of a free atom in the DFT code (1 atoms): 61 s on 8 vCPUs (AMD EPYC).", "r²SCAN+rVV10 single point of a clean slab, for its band edges, in the DFT code (108 atoms): 8 s on one H200.", "r²SCAN+rVV10 single points for the adatom's vibrations in the DFT code, 3 runs (109 atoms): 40 to 47 s each on one H100.", "rev-vdW-DF2 relaxation of a clean slab, 2 runs (108 atoms): 67 to 206 s each on 16 vCPUs (AMD EPYC).", "rev-vdW-DF2 single point of a clean slab, with the search for lower states, in the DFT code (108 atoms): 173 s on 16 vCPUs (AMD EPYC).", "rev-vdW-DF2 states of a free atom in the DFT code (1 atoms): 42 s on 8 vCPUs (AMD EPYC).", "rev-vdW-DF2 points that settle a minimum, and its search for lower states, in the DFT code, 4 runs (109 atoms): 44 to 94 s each on one H100.", "rev-vdW-DF2 points that settle a saddle, and its search for lower states, in the DFT code, 10 runs (109 atoms): 52 to 329 s each on one H100.", "rev-vdW-DF2 single points that steer the search in the DFT code, 23 runs (109 atoms): 22 to 47 s each on one H100.", "PBEsol relaxation of a clean slab, 2 runs (108 atoms): 64 to 181 s each on 16 vCPUs (AMD EPYC).", "PBEsol single point of a clean slab, with the search for lower states, in the DFT code (108 atoms): 227 s on 16 vCPUs (Intel Xeon).", "PBEsol states of a free atom in the DFT code (1 atoms): 37 s on 8 vCPUs (AMD EPYC).", "PBEsol points that settle a minimum, and its search for lower states, in the DFT code, 4 runs (109 atoms): 61 to 146 s each on one H100.", "PBEsol points that settle a saddle, and its search for lower states, in the DFT code, 6 runs (109 atoms): 52 to 377 s each on one H100.", "PBEsol single points that steer the search in the DFT code, 22 runs (109 atoms): 13 to 48 s each on one H100.", "HSE06+D3(BJ) single point of a clean slab, with the search for lower states, in the DFT code (108 atoms): 49 s on one H200.", "HSE06+D3(BJ) states of a free atom in the DFT code (1 atoms): 104 s on 8 vCPUs (AMD EPYC).", "HSE06+D3(BJ) single point of a clean slab, for its band edges, in the DFT code (108 atoms): 12 s on one H200.", "HSE06+D3(BJ) single points, with the search for lower states, in the DFT code (109 atoms): 352 s on one H100."]}